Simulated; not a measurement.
{"material": "amorphous Hf₃₃Al₃₀Y₂₄Ta₁₃ oxide", "nominal_atomic_percent": {"Al": 10.73, "Hf": 11.81, "O": 64.22, "Ta": 4.65, "Y": 8.59}, "how_its_cells_were_made": "The learned potential PET-MAD-S 1.6 cooled 6 melts of about 100 atoms (starting temperature 4300 to 4500 K) at 94 to 99 K/ps, with its pressure corrected to DFT's, to 45% of their starting temperature, and then to 300 K in a few ps. VASP, in r²SCAN+rVV10 without spin, then relaxed each glass's atoms and volume at 0 K. Springs kept the hot anions from pairing. So fast a quench leaves more disorder than a real glass has, and the composition may really crystallise or unmix.", "cell": "Number 5 of 6. One cell's values scatter about the glass's.", "atoms_in_the_cell": {"Al": 11, "Hf": 12, "O": 64, "Ta": 4, "Y": 9}, "structure": {"method": "A learned potential's quench, last relaxed in r²SCAN+rVV10 by our DFT code.", "cubic_cell_side_angstrom": 10.554, "positions_angstrom": {"Al": [[1.74, 7.38, 2.14], [4.8, 5.19, 4.78], [7.92, 2.04, 9.88], [9.8, 5.87, 1.72], [9.32, 6.67, 9.62], [9.69, 7.95, 3.8], [4.17, 9.0, 2.3], [2.96, 1.47, 2.7], [8.66, 3.13, 2.29], [1.86, 9.42, 4.24], [1.78, 6.39, 5.05]], "Hf": [[1.74, 4.24, 3.01], [3.3, 3.18, 10.42], [6.3, 7.49, 8.51], [3.6, 5.77, 7.79], [0.29, 1.85, 1.12], [3.51, 8.84, 7.31], [4.53, 0.47, 4.87], [3.95, 6.6, 0.39], [6.32, 8.23, 5.31], [6.82, 5.15, 10.39], [5.47, 3.17, 2.12], [7.09, 2.68, 4.89]], "O": [[7.35, 0.69, 0.43], [10.11, 3.43, 8.43], [2.67, 8.35, 0.99], [6.41, 1.37, 8.69], [5.05, 7.33, 6.84], [4.37, 4.53, 6.39], [5.16, 9.84, 1.08], [3.06, 1.81, 4.63], [2.83, 9.85, 5.66], [7.47, 0.56, 4.79], [8.84, 6.18, 3.35], [3.37, 3.22, 2.15], [7.93, 8.5, 3.97], [2.15, 7.73, 3.83], [8.9, 0.8, 9.01], [7.6, 8.28, 6.91], [7.14, 2.22, 2.75], [0.78, 4.92, 4.66], [0.64, 2.17, 6.09], [5.33, 9.78, 6.42], [2.24, 5.76, 1.74], [5.01, 1.98, 0.32], [0.01, 7.47, 2.23], [9.4, 1.27, 2.48], [4.89, 1.26, 2.98], [5.95, 6.5, 4.43], [6.8, 9.4, 9.28], [2.51, 7.07, 6.54], [10.32, 4.2, 2.15], [5.44, 5.41, 8.68], [4.82, 4.63, 0.61], [1.17, 1.15, 8.65], [8.06, 8.95, 1.37], [4.64, 7.29, 2.17], [1.68, 9.0, 8.15], [7.18, 4.41, 1.73], [8.43, 2.08, 6.63], [0.13, 9.58, 4.09], [1.85, 4.62, 7.44], [2.74, 5.28, 9.66], [2.9, 10.17, 3.01], [9.79, 10.42, 6.74], [7.33, 3.58, 9.37], [10.35, 6.22, 8.15], [10.44, 7.21, 5.31], [8.41, 6.32, 0.67], [1.26, 3.37, 10.47], [9.08, 2.71, 0.5], [5.96, 7.04, 0.07], [5.32, 9.32, 3.77], [0.08, 5.84, 10.55], [4.01, 10.26, 8.95], [2.42, 1.25, 0.79], [5.46, 1.89, 6.03], [5.54, 3.84, 3.98], [3.11, 5.3, 4.28], [3.96, 7.55, 9.03], [3.81, 2.93, 8.53], [8.91, 3.28, 4.15], [9.45, 8.43, 9.37], [7.23, 4.35, 6.03], [1.23, 2.14, 2.93], [10.47, 10.45, 0.42], [7.8, 6.26, 8.82]], "Ta": [[10.24, 1.63, 7.63], [0.77, 4.74, 9.06], [8.73, 9.82, 10.45], [5.47, 0.28, 10.02]], "Y": [[5.98, 3.43, 7.68], [7.06, 0.02, 2.66], [9.91, 1.1, 4.57], [10.4, 8.33, 7.21], [1.96, 10.03, 10.03], [2.75, 2.8, 6.54], [9.21, 5.14, 5.3], [6.95, 7.03, 2.36], [7.43, 0.13, 7.11]]}}, "density": {"method": "The volume that VASP's r²SCAN+rVV10 gave after the learned potential's quench.", "known_error": "It was 4% from the measured density (root mean square) in 45 oxide glasses and dense films.", "g_per_cm3": 7.04}, "thermal_conductivity": {"method": "Calculated by the harmonic theory of Allen and Feldman, in r²SCAN+rVV10 without spin, by our plane-wave PAW DFT code. That relaxed the cell's atoms again at its volume, to 0.003 eV/Å, and found its force constants by perturbation theory, at 500 eV and Γ. They were interpolated to 4×4×4 wavevectors, with the long-ranged forces of the Born charges. A mode's diffusivity sums its couplings to the others by the heat flux, and we gave that sum's delta function a Gaussian's standard deviation of 1.2 meV, which is four spacings of the lower half of the modes. The modes have Bose–Einstein statistics, and the structure is frozen at every temperature. Anharmonicity, the long free paths of sound waves, any electrons' heat and a film's interfaces are left out.", "known_error": "It usually reads low, and it failed its check on films. For about 55 bulk oxide glasses at room temperature, it gave a median 0.8 of the measured value, and 0.65 to 1.1 for eight in ten. About a quarter of those were measured as diffusivities, which we multiplied by our own heat capacities. For 19 oxide and nitride films the median was 0.8 too, but that range was 0.5 to 1.6, and it predicted the changes between one laboratory's films no better than assuming none. In–Zn and In–Ga–Zn oxides read 0.45 to 0.75, and no oxide of Hf or Zr could be checked. Other temperatures are nearly unchecked, and the cold values can be much lower still, as Si₃N₄'s was at 100 K.", "at_300_k_w_per_m_k": 0.904, "along_x_y_and_z_at_300_k_w_per_m_k": [0.885, 0.88, 0.947], "by_temperature_w_per_m_k": {"100 K": 0.394, "150 K": 0.577, "200 K": 0.721, "250 K": 0.827, "300 K": 0.904, "400 K": 1.0, "500 K": 1.06, "600 K": 1.09}}, "dielectric_response": {"method": "Perturbation theory in r²SCAN+rVV10 by our DFT code, on a shifted 2×2×2 mesh, with the ions' part from the harmonic modes at Γ. One soft mode can dominate that part in a cell.", "known_error": "These weren't themselves checked against measurements. In 356 oxide cells both constants were a median 2% above those of a method in VASP, whose static constant erred by about 25% against measured oxides. That one was 1.6 to 1.8 times too high for five of nine films with much La or Zr, and only 0.4 to 0.6 of the four highest measured constants, those of Nb₂O₅, SrTa₂O₆, LaLuO₃ and a bismuth borate.", "electronic_dielectric_constant": 4.02, "static_dielectric_constant": 22.2, "mean_born_charges_e": {"Al": 3.02, "Hf": 4.72, "O": -2.32, "Ta": 5.83, "Y": 3.92}}, "run_times": ["r²SCAN+rVV10 relaxation, perturbation theory with a field and Allen–Feldman sums in our DFT code (100 atoms): 606 s on 16 vCPUs (AMD EPYC)."]}